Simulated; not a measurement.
{"material": "amorphous Si₃₇Hf₃₆Zr₂₇ oxide", "family": "amorphous high-κ oxides", "design": {"base": "Hf", "second": "Zr", "second_percent": 27, "third": "Si", "third_percent": 37, "fourth": null, "fourth_percent": 0, "nitrogen": 0}, "nominal_atomic_percent": {"Hf": 12.0, "O": 66.67, "Si": 12.33, "Zr": 9.0}, "method": "One cell of this glass, which learned potentials quenched from the melt and DFT then relaxed. One cell's values scatter about the glass's. Springs kept the hot anions from pairing. So fast a quench leaves more disorder than a real glass has, and the composition may really crystallise or unmix. VASP then calculated the cells in r²SCAN+rVV10 at one k-point, without spin. A cell counts as relaxed if no force is over 0.15 eV/Å. A learned potential proposes how the ions follow a strain or a field, and directions in which it slides are pinned. That can leave one cell's modulus a fifth too high. The moduli are Voigt's averages, an upper bound. Neighbours are counted within 1.32 times the cation's usual distance to its three nearest anions, and their means are over the cations. The mean bond length averages each kind of bond's median. The formation energy is from the elements' crystals and molecules, whose runs had their own cutoff and k-meshes, with no correction. The electrons' responses are plain r²SCAN's. The spectrum is of independent electrons on a finer mesh, with the empty bands raised by HSE06's shift. Tauc's line is fitted where α is 30,000 to 200,000 per cm, and no gap is given where it ends well below the cells' lowest transitions. The index is at 633 nm, from ε∞ in a finite field, with that spectrum's dispersion.", "check_against_measurements": {"summary": "Against measurements on dense films and bulk glasses of oxides and oxynitrides, this method's mean error, and its root-mean-square error in a change, were: density 1% low and 5% (45 cases); Young's modulus 18% low and 21% (29 cases); index 1% high and 3% (34 cases); dielectric constant κ 3% low and 37% (76 cases); Tauc gap 13% low and 23% (31 cases, and 1 with no value). Over amorphous materials of all sorts, they were 1% high and 2% for 50 bond lengths, and 1% high and 13% for 53 coordination numbers. No formation energy or thermal conductivity was compared.", "properties": {"density": {"bar": "met", "least_change_taken_as_resolved": "12%"}, "Young's modulus": {"bar": "missed, with an error in a change of 21% (23% among films), against a bar of 11% and 64% for predicting no change", "least_change_taken_as_resolved": "26%"}, "refractive index": {"bar": "missed, with an error in a change of 4.1% among films, against a bar of 3.5% and 19% for predicting no change", "least_change_taken_as_resolved": "7%"}, "dielectric constant κ": {"bar": "missed, with an error in a change of 37% (45% among films), against a bar of 15% and 90% for predicting no change", "least_change_taken_as_resolved": "57%"}, "Tauc gap": {"bar": "missed, with an error in a change of 23%, against a bar of 9% and 39% for predicting no change", "least_change_taken_as_resolved": "26%"}, "mean bond length": {"bar": "missed, with an error in a change of 2.7% among films, against a bar of 2% and 22% for predicting no change", "least_change_taken_as_resolved": "4%"}, "mean coordination number": {"bar": "missed, with an error in a change of 13% (15% among films), against a bar of 10% and 69% for predicting no change", "least_change_taken_as_resolved": "17%"}}}, "atoms_in_the_cell": {"Hf": 12, "O": 66, "Si": 12, "Zr": 9}, "density_g_per_cm3": 5.332, "youngs_modulus_gpa": 102.257, "mean_coordination": 5.394, "mean_bond_length_angstrom": 1.972, "formation_energy_ev_per_atom": -3.387, "bulk_modulus_gpa": 82.58, "shear_modulus_gpa": 39.523, "failures": [], "structure_from_the_learned_potential": {"cubic_cell_side_angstrom": 11.091, "positions_angstrom": {"Hf": [[10.711, 1.437, 10.249], [6.395, 6.734, 8.991], [3.995, 8.995, 0.776], [0.054, 5.507, 3.366], [8.99, 10.329, 4.26], [3.187, 10.651, 8.393], [8.717, 4.919, 6.334], [2.351, 6.142, 1.2], [7.509, 6.907, 3.591], [4.605, 9.036, 5.24], [5.432, 0.659, 2.94], [3.367, 0.928, 0.408]], "O": [[2.589, 1.27, 9.501], [8.641, 4.556, 10.817], [10.113, 5.739, 7.467], [1.193, 8.238, 6.376], [10.555, 0.212, 8.488], [10.981, 9.882, 5.011], [10.341, 4.409, 4.992], [5.701, 8.21, 10.885], [2.34, 9.289, 4.256], [7.297, 0.371, 3.723], [7.03, 8.415, 8.097], [0.646, 2.919, 9.361], [3.8, 9.114, 7.157], [4.327, 10.765, 4.227], [8.977, 9.871, 6.69], [7.973, 7.189, 10.304], [6.268, 2.41, 8.399], [1.437, 6.398, 8.346], [8.897, 1.896, 9.561], [1.716, 0.031, 6.955], [9.571, 10.39, 2.391], [1.879, 1.642, 4.861], [4.613, 4.382, 4.807], [1.507, 1.808, 0.705], [3.299, 3.838, 9.32], [0.384, 3.452, 2.794], [3.812, 7.352, 2.008], [10.497, 8.187, 8.49], [7.204, 0.107, 7.788], [7.775, 6.333, 5.443], [2.224, 7.888, 0.055], [6.172, 2.55, 3.406], [7.372, 3.709, 5.082], [8.826, 2.448, 3.507], [8.854, 1.158, 5.442], [7.568, 7.382, 1.583], [10.639, 10.45, 10.986], [10.98, 1.829, 6.44], [9.235, 5.864, 2.767], [2.286, 5.582, 3.16], [5.824, 4.672, 10.052], [0.391, 0.995, 2.974], [0.338, 5.791, 1.366], [10.164, 8.25, 0.846], [6.147, 5.305, 3.153], [6.366, 9.61, 5.903], [3.596, 7.074, 5.517], [3.778, 10.295, 10.28], [8.709, 3.196, 7.45], [6.382, 1.579, 5.778], [2.281, 2.642, 7.288], [10.117, 2.115, 0.907], [7.434, 5.332, 8.055], [1.531, 9.437, 8.868], [4.494, 6.717, 8.477], [3.63, 4.871, 0.518], [2.55, 10.32, 1.565], [5.545, 7.757, 3.991], [4.627, 2.445, 0.029], [3.582, 1.446, 2.472], [4.582, 0.591, 7.461], [0.362, 7.376, 4.016], [8.02, 9.676, 0.324], [5.151, 10.64, 1.354], [10.77, 6.486, 10.138], [8.291, 8.623, 4.089]], "Si": [[2.184, 2.763, 8.901], [7.551, 1.935, 4.525], [6.034, 4.015, 4.157], [7.388, 9.641, 7.143], [10.928, 6.558, 8.51], [1.505, 1.553, 6.405], [6.013, 1.262, 7.313], [9.542, 9.766, 0.943], [0.35, 2.149, 1.801], [0.962, 8.615, 4.805], [4.423, 3.951, 10.522], [7.257, 8.235, 0.258]], "Zr": [[0.017, 9.725, 7.285], [2.299, 0.152, 3.417], [9.112, 1.247, 7.537], [4.179, 6.128, 3.82], [2.959, 7.268, 7.426], [7.633, 3.647, 9.278], [10.522, 2.44, 4.453], [0.468, 8.518, 10.376], [9.342, 6.119, 0.641]]}}, "structure_relaxed_by_dft": {"cubic_cell_side_angstrom": 11.07, "positions_angstrom": {"Hf": [[10.738, 1.442, 10.227], [6.37, 6.704, 9.001], [3.979, 8.962, 0.773], [0.041, 5.494, 3.365], [8.983, 10.322, 4.247], [3.183, 10.623, 8.372], [8.665, 4.92, 6.331], [2.338, 6.114, 1.204], [7.488, 6.908, 3.576], [4.6, 9.02, 5.228], [5.421, 0.655, 2.916], [3.352, 0.913, 0.394]], "O": [[2.546, 1.269, 9.482], [8.624, 4.551, 10.805], [10.065, 5.723, 7.465], [1.192, 8.213, 6.358], [10.562, 0.219, 8.478], [10.973, 9.874, 5.001], [10.297, 4.407, 4.984], [5.693, 8.192, 10.847], [2.348, 9.255, 4.238], [7.272, 0.357, 3.719], [7.009, 8.392, 8.092], [0.649, 2.972, 9.357], [3.8, 9.109, 7.137], [4.326, 10.747, 4.216], [8.967, 9.855, 6.69], [7.973, 7.18, 10.275], [6.263, 2.408, 8.404], [1.426, 6.346, 8.317], [8.914, 1.899, 9.531], [1.718, 0.038, 6.948], [9.552, 10.386, 2.375], [1.934, 1.629, 4.849], [4.602, 4.376, 4.803], [1.485, 1.785, 0.702], [3.321, 3.831, 9.302], [0.368, 3.448, 2.783], [3.799, 7.324, 2.003], [10.487, 8.165, 8.468], [7.187, 0.103, 7.782], [7.726, 6.334, 5.43], [2.231, 7.846, 0.046], [6.145, 2.543, 3.401], [7.352, 3.702, 5.077], [8.786, 2.439, 3.484], [8.838, 1.164, 5.43], [7.557, 7.412, 1.576], [10.657, 10.437, 10.959], [10.968, 1.817, 6.412], [9.2, 5.857, 2.765], [2.259, 5.581, 3.17], [5.825, 4.677, 10.055], [0.381, 0.993, 2.994], [0.327, 5.783, 1.368], [10.152, 8.243, 0.841], [6.14, 5.295, 3.134], [6.365, 9.593, 5.883], [3.608, 7.062, 5.522], [3.763, 10.269, 10.259], [8.705, 3.186, 7.426], [6.368, 1.576, 5.778], [2.27, 2.663, 7.268], [10.079, 2.072, 0.906], [7.401, 5.312, 8.031], [1.554, 9.377, 8.826], [4.468, 6.736, 8.503], [3.626, 4.844, 0.538], [2.537, 10.292, 1.552], [5.531, 7.755, 3.962], [4.625, 2.426, 0.036], [3.572, 1.432, 2.449], [4.559, 0.613, 7.452], [0.337, 7.375, 3.989], [8.023, 9.683, 0.28], [5.145, 10.579, 1.357], [10.753, 6.472, 10.126], [8.298, 8.609, 4.088]], "Si": [[2.18, 2.784, 8.882], [7.517, 1.922, 4.517], [6.022, 4.01, 4.144], [7.374, 9.614, 7.135], [10.901, 6.531, 8.498], [1.517, 1.556, 6.382], [5.999, 1.265, 7.313], [9.539, 9.763, 0.925], [0.329, 2.131, 1.807], [0.961, 8.596, 4.788], [4.431, 3.939, 10.514], [7.253, 8.241, 0.233]], "Zr": [[0.022, 9.708, 7.266], [2.304, 0.144, 3.418], [9.098, 1.238, 7.534], [4.16, 6.119, 3.82], [2.942, 7.261, 7.426], [7.641, 3.635, 9.268], [10.467, 2.442, 4.446], [0.484, 8.491, 10.354], [9.324, 6.116, 0.649]]}}, "run_times": ["melt and quench on the learned potential PET-MAD-S 1.6 (with VASP's single points, to correct its pressure), 6 runs (99 to 102 atoms): 6,014 to 6,868 s each on 4 vCPUs (AMD EPYC).", "r²SCAN+rVV10 relaxation in VASP, 6 runs (99 to 102 atoms): 205 to 363 s each on 16 vCPUs (AMD EPYC, Intel Xeon).", "r²SCAN response to a field in VASP, 4 runs (99 to 102 atoms): 713 to 1,386 s each on 16 vCPUs (AMD EPYC, Intel Xeon).", "r²SCAN+rVV10 force constants in VASP, 4 runs (99 to 102 atoms): 366 to 1,478 s each on 16 vCPUs (AMD EPYC).", "r²SCAN+rVV10 elastic constants in VASP, 6 runs (99 to 102 atoms): 659 to 1,169 s each on 16 vCPUs (AMD EPYC, Intel Xeon).", "HSE06 levels in VASP, 4 runs (99 to 102 atoms): 84 to 389 s each on 16 vCPUs (AMD EPYC).", "r²SCAN optical spectrum in VASP, 4 runs (99 to 102 atoms): 334 to 782 s each on 16 vCPUs (Intel Xeon)."]}